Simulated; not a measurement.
{"formula": "Ti3TeS8", "space_group": "R-3m", "property": "one free layer's structure and bands, and the energy to peel it off the crystal", "method": {"name": "r²SCAN+rVV10, with HSE06 for the gap that is marked so", "program": "dft", "known_error": "In our tests its exfoliation energies lay within the wide scatter of measurements for three crystals and 35% under the one measurement for a fourth, the gaps of 11 monolayers were on average a fifth narrower than tunnelling spectra give on a substrate (which itself narrows them), and the ionisation energies of three dichalcogenides were within 0.15 eV of the usual values on a substrate, so that with the narrow gaps their affinities came out 0.4 to 0.6 eV too large, while wide-gap BN's ionisation energy was 1.5 eV too small. Those tests were all without HSE06."}, "notes": ["Those differ slightly, which adds to the error of any difference between the runs, and can by itself fail a check.", "The layer's other figures leave out spin–orbit coupling.", "The shortest contact between the crystal's layers is S–S.", "The layer was relaxed with about 14 Å of vacuum between its images, keeping its symmetry, and wasn't tested for distortions or unstable vibrations. Its cell is converged to about 0.3% by its stress, with any steps made between relaxations in fixed cells.", "The space group and the ground state are the bulk crystal's, as are the sizes of the errors in the later notes, though their warnings about the method hold for the layer too.", "The remaining notes are on the crystal's structure and ground state.", "Without spin–orbit coupling, a narrow gap in r²SCAN+rVV10 of a compound of Sb, Te, Hg or Tl can be too wide as well as too narrow."], "caution": "Some of these results are doubtful; see the notes after them.", "structure": {"free_layer": {"layer_group_in_its_standard_setting": "p-3m1", "cell": {"a": 7.069, "b": 7.069, "gamma": 120.0}, "columns": ["element", "x", "y", "height_Å"], "atoms": [["Ti", 0.0, 0.5, 0.0], ["Ti", 0.5, 0.0, 0.0], ["Ti", 0.5, 0.5, 0.0], ["Te", 0.0, 0.0, 0.0], ["S", 0.35, 0.175, -1.409], ["S", 0.825, 0.175, -1.409], ["S", 0.825, 0.65, -1.409], ["S", 0.3333, 0.6667, -1.368], ["S", 0.6667, 0.3333, 1.368], ["S", 0.175, 0.35, 1.409], ["S", 0.175, 0.825, 1.409], ["S", 0.65, 0.825, 1.409]], "relaxed_in": "r²SCAN+rVV10"}, "bulk_crystal": {"cell": {"a": 7.069, "c": 17.687}, "sites": [["Ti", "9d", 0.5, 0, 0.5], ["Te", "3b", 0, 0, 0.5], ["S", "6c", 0, 0, 0.2442], ["S", "18h", 0.1582, 0.8418, 0.0871]], "relaxed_in": "r²SCAN+rVV10", "starting_structure": "a calculated one from the Alexandria database"}}, "values": {"exfoliation_energy_meV_per_Å2": 17.2, "exfoliation_energy_meV_per_atom": 62, "exfoliation_energy_from_a_better_stacking_meV_per_Å2": 19.4, "layer_band_gap_eV": 0.76, "layer_gap_is_direct": false, "layer_least_direct_gap_eV": 0.98, "layer_valence_top_at": "M", "layer_conduction_bottom_at": "Γ", "layer_band_gap_hse06_eV": 1.18, "layer_band_gap_with_spin_orbit_eV": 0.75, "layer_ionisation_energy_eV": 6.34, "layer_electron_affinity_eV": 5.58, "layer_magnetic_order": "none", "layer_thickness_between_outermost_nuclei_Å": 2.82, "layer_strain_when_freed_percent": 0.0, "layer_spacing_in_the_crystal_Å": 5.9, "shortest_contact_between_layers_Å": 3.64}, "ground_state": {"method": "r²SCAN+rVV10", "program": "dft", "energy_above_hull_meV_per_atom": 60, "magnetic_order": "none"}, "notes_on_the_results": {"notes": ["By an estimate from runs of rigid layers, the crystal would gain 2.2 meV/Å² by sliding its layers to another stacking.", "Where the edges lie is less sure than the gap, since other valleys may come close.", "In HSE06, by the DFT code, at the same positions and without spin–orbit coupling, the layer's gap is 1.18 eV, indirect by 0.24 eV. The crystal's gap in HSE06 is 0.98 eV.", "In the DFT code's r²SCAN+rVV10, the layer's gap is 0.75 eV with spin–orbit coupling and 0.76 eV without.", "The remaining notes are on the crystal's structure and ground state.", "The crystal's relaxation began in space group C2/m with 12 atoms in the primitive cell, and ended within 0.03 Å of the higher symmetry of space group R-3m."]}, "run_times": {"this_property": ["r²SCAN+rVV10 single point, 8 runs (12 atoms, 175 k-points): 8 to 12 s each on 16 vCPUs (AMD EPYC), summing to 80 s.", "r²SCAN+rVV10 single point, 3 runs (12 atoms, cell with vacuum): from 14 s to 16 s (both of those: 25 k-points) on 4 vCPUs (AMD EPYC), summing to 45 s.", "r²SCAN+rVV10 relaxation in a fixed cell, 2 runs (12 atoms, 25 k-points, cell with vacuum): 8 s (3 steps) and 10 s (4 steps) on 16 vCPUs (AMD EPYC).", "r²SCAN+rVV10 single point with band energies, 4 runs (12 atoms, 25 k-points, cell with vacuum): from 11 s (bands at 52 k-points) to 18 s (bands at 67 k-points) on 16 vCPUs (AMD EPYC), summing to 55 s.", "r²SCAN+rVV10 single point with band energies, 2 runs (12 atoms, 25 k-points, bands at 11 k-points, cell with vacuum): 14 to 16 s each on 4 vCPUs (AMD EPYC).", "HSE06 single point with band energies (12 atoms, 36 k-points, bands at 4 k-points, cell with vacuum): 34 s on 32 vCPUs (AMD EPYC).", "HSE06 single point (12 atoms, 36 k-points, cell with vacuum): 2.1 min on 32 vCPUs (AMD EPYC).", "HSE06 single point (12 atoms, 4×4×4 k-mesh): 87 s on 16 vCPUs (AMD EPYC).", "HSE06 single point (12 atoms, 4×4×4 k-mesh): 20 s on 16 vCPUs (AMD EPYC).", "r²SCAN+rVV10+SOC single point with band energies (12 atoms, 36 k-points, bands at 9 k-points, cell with vacuum): 20 s on 16 vCPUs (AMD EPYC).", "Together these used 2.8 vCPU-hours."]}}